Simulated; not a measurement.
{"formula": "PrScGe", "space_group": "I4/mmm", "property": "orbital make-up of the electronic states", "method": {"name": "r²SCAN, with Löwdin's projections of the states", "program": "our DFT code", "known_error": "In our tests on 61 crystals, our DFT code and VASP agreed within 0.05 eV on a centre and 1 point on a share nine times in ten, but another choice of orbitals often changes a share by 10 to 60% of itself, and typically moves a centre by 0.1 eV, or by 0.3 for an early metal's d and 0.7 for a metal's p."}, "notes": ["Our DFT code projects the states on free atoms' orbitals, made orthogonal by Löwdin's method, and our own script averages over energy, so counts and shares are approximate.", "A shell's centre is the mean energy of the middle 80% of its filled states, over all its element's atoms, and its marks are the means around their 10% and 90% points. Its count includes its share of the bonds, so a formally empty shell has one too.", "Energies are from the Fermi level, and states are counted down to −17 eV. A shell may have gaps between its marks, so its centre is a mean and needn't be a level. Weight in a distant band can pull a mark far out, and the centre too.", "Densities of states are of both spins, and are converged to about 5%, except beside narrow peaks and in dips. Those at the Fermi level are averaged over about 0.1 eV, so beside a steep edge they take in its tail.", "The rest of the states lies in shells that aren't named, such as most elements' outer s, or in no orbital, as between the atoms. Most metals' empty p shells aren't projected on, so their neighbours' counts and shares take in part of that weight.", "The d shells of Pr and Sc are wide enough to take in part of the neighbours' states, so their weight in the filled states and at the Fermi level can be too high.", "The remaining notes are on the crystal's structure and ground state.", "Pr is calculated as trivalent, with its 4f electrons held in the core, so their moment and levels are left out. Its PAW file is pslibrary's, regenerated with an added f projector that was set by agreement with VASP.", "r²SCAN can give a metal moments that are too large, or that the real one lacks, and can choose the wrong order."], "values": {"filled_shells": {"Pr 5d": {"electrons_per_atom": 2.2, "centre_eV": -1.58, "lower_mark_eV": -5.2, "upper_mark_eV": -0.4}, "Sc 3d": {"electrons_per_atom": 1.7, "centre_eV": -1.46, "lower_mark_eV": -4.4, "upper_mark_eV": -0.3}, "Ge 4s": {"electrons_per_atom": 1.4, "centre_eV": -8.24, "lower_mark_eV": -8.8, "upper_mark_eV": -6.9}, "Ge 4p": {"electrons_per_atom": 3.3, "centre_eV": -2.01, "lower_mark_eV": -3.3, "upper_mark_eV": -1.0}}, "states_at_the_fermi_level_per_eV_per_atom": 0.49, "mean_states_per_eV_per_atom_in_ranges_from_the_fermi_level": {"−1.5 to 0 eV": 0.73, "−0.3 to 0 eV": 0.48, "0 to 0.3 eV": 0.53, "0 to 1.5 eV": 0.85}, "shares_at_the_fermi_level_percent": {"Sc 3d": 53, "Pr 5d": 32, "Ge 4p": 6, "the rest": 8}, "states_at_the_fermi_level_per_eV_per_atom_of_its_element": {"Pr 5d": 0.47, "Sc 3d": 0.77, "Ge 4s": 0.004, "Ge 4p": 0.094}}, "structure": {"cell": {"a": 4.337, "c": 16.121}, "sites": [["Pr", "4e", 0, 0, 0.1772], ["Sc", "4c", 0, 0.5, 0], ["Ge", "4e", 0, 0, 0.3795]], "relaxed_in": "r²SCAN", "starting_structure": "a calculated one from the Materials Project"}, "ground_state": {"method": "r²SCAN", "program": "our DFT code", "energy_above_hull_meV_per_atom": 0, "magnetic_order_without_4f_moments": "ferromagnetic"}, "notes_on_the_results": {"notes": ["Within 1.5 eV of the Fermi level the density of states, per eV and atom and averaged over about 0.1 eV, is highest (1.50) at +0.50 eV. It stays above half of that from +0.33 to +1.13 eV. Within 1.5 eV of the Fermi level it is lowest (0.45) at −0.15 eV."]}, "run_times": {"this_property": ["Our DFT code, r²SCAN single point with density of states (6 atoms, 9×9×9 k-mesh, 16×16×16 k-mesh for the density of states, spin-polarised): 38 s on 16 vCPUs (AMD EPYC)."]}}